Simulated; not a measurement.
{"formula": "TiIrZnAl", "space_group": "F-43m", "property": "Bader charges", "method": {"name": "r²SCAN, with Bader's analysis of the density", "program": "our DFT code", "known_error": "In our tests on over 100 crystals, our DFT code's and VASP's mean charges of an element differed by 0.01 e in the median, and by about 0.3 e at most, in perchlorates, where our DFT code's match a calculation with all the electrons."}, "notes": ["A Bader charge is not an oxidation state: in a salt it's usually smaller, and in an alloy it also counts how the atoms share the space.", "Our own script averages the atoms' charges, and gives any maximum of the density on a bond between two like atoms of a non-metal or metalloid to those atoms.", "The values leave out spin–orbit coupling.", "The remaining notes are on the crystal's structure and ground state.", "In an intermetallic compound, boride, carbide or silicide of a transition metal, the gap in r²SCAN can be too wide as well as too narrow."], "structure": {"cell": {"a": 6.117}, "sites": [["Ti", "4a", 0, 0, 0], ["Ir", "4c", 0.25, 0.25, 0.25], ["Zn", "4d", 0.75, 0.75, 0.75], ["Al", "4b", 0.5, 0.5, 0.5]], "relaxed_in": "r²SCAN", "starting_structure": "a calculated one from the Alexandria database"}, "values": {"mean_charges_e": {"Ti": 1.42, "Ir": -3.05, "Zn": -0.22, "Al": 1.84}, "mean_basin_volumes_Å3": {"Ti": 9.4, "Ir": 27.6, "Zn": 13.9, "Al": 6.3}}, "ground_state": {"method": "r²SCAN", "program": "our DFT code", "energy_above_hull_meV_per_atom": 0, "magnetic_order": "none"}, "run_times": {"this_property": ["Our DFT code, r²SCAN single point with Bader charges (4 atoms, 9×9×9 k-mesh): 8 s on 4 vCPUs (AMD EPYC)."]}}